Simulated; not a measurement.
{"formula": "La4Au3O4Cl", "space_group": "Amm2", "property": "orbital make-up of the electronic states", "method": {"name": "r²SCAN, with Löwdin's projections of the states", "program": "our DFT code", "known_error": "In our tests on 61 crystals, our DFT code and VASP agreed within 0.05 eV on a centre and 1 point on a share nine times in ten, but another choice of orbitals often changes a share by 10 to 60% of itself, and typically moves a centre by 0.1 eV, or by 0.3 for an early metal's d and 0.7 for a metal's p."}, "notes": ["Our DFT code projects the states on free atoms' orbitals, made orthogonal by Löwdin's method, and our own script averages over energy, so counts and shares are approximate.", "A shell's centre is the mean energy of the middle 80% of its filled states, over all its element's atoms, and its marks are the means around their 10% and 90% points. Its count includes its share of the bonds, so a formally empty shell has one too.", "What a shell has below the lowest energy that is counted, as in the 2s bands of N, O and F, is left out, so its count can be short.", "Energies are from the valence-band top, and states are counted down to −12 eV. A shell may have gaps between its marks, so its centre is a mean and needn't be a level. Weight in a distant band can pull a mark far out, and the centre too.", "The shares of the highest filled and the lowest empty state are means over any states that are degenerate with them. Those within 0.3 eV can differ, since a flatter band nearby can outweigh that state.", "The d shell of La is wide enough to take in part of the neighbours' states, so its weight in the filled states can be too high.", "The f shell of La is empty in the free atom, so its count is mixed in from other states, and its weight in the filled states depends much on the projection.", "r²SCAN puts the empty f levels of La too low, so their share of the lowest empty states can be too high.", "These states are calculated without spin–orbit coupling, which would split Au 5d.", "The remaining notes are on the crystal's structure and ground state.", "In our tests on compounds of Rh, Ir, Pd, Pt or Au with oxygen or a halogen, the gap in r²SCAN was typically 30 to 50% narrower than HSE06's, which may itself be too wide.", "With spin–orbit coupling a gap in r²SCAN is usually too narrow, so it needn't be nearer the real one than the gap without."], "caution": "Some of these results are doubtful; see the notes after them.", "values": {"filled_shells": {"La 5d": {"electrons_per_atom": 1.3, "centre_eV": -3.44, "lower_mark_eV": -4.4, "upper_mark_eV": -1.3}, "La 4f": {"electrons_per_atom": 0.2, "centre_eV": -2.7, "lower_mark_eV": -3.8, "upper_mark_eV": -0.9}, "Au 5d": {"electrons_per_atom": 9.7, "centre_eV": -3.04, "lower_mark_eV": -4.0, "upper_mark_eV": -2.2}, "O 2p": {"electrons_per_atom": 4.7, "centre_eV": -3.12, "lower_mark_eV": -4.1, "upper_mark_eV": -2.2}, "Cl 3p": {"electrons_per_atom": 5.5, "centre_eV": -3.64, "lower_mark_eV": -4.5, "upper_mark_eV": -2.4}}, "shares_within_0.3_eV_of_the_valence_band_top_percent": {"La 5d": 16, "O 2p": 11, "Au 5d": 6, "La 4f": 5, "Cl 3p": 1, "the rest": 62}, "shares_within_0.3_eV_of_the_conduction_band_bottom_percent": {"La 5d": 47, "La 4f": 8, "O 2p": 3, "Cl 3p": 1, "Au 5d": 1, "the rest": 39}, "shares_of_the_highest_filled_state_percent": {"O 2p": 13, "La 5d": 11, "La 4f": 5, "Au 5d": 3, "Cl 3p": 1, "the rest": 67}, "shares_of_the_lowest_empty_state_percent": {"La 5d": 53, "La 4f": 7, "O 2p": 3, "the rest": 38}}, "structure": {"cell": {"a": 4.101, "b": 8.195, "c": 14.738}, "sites": [["La", "2a", 0, 0, 0], ["La", "2a", 0, 0, 0.4864], ["La", "4e", 0.5, 0.2452, 0.6577], ["Au", "2a", 0, 0, 0.7812], ["Au", "4e", 0.5, 0.2119, 0.8761], ["O", "2b", 0.5, 0, 0.0813], ["O", "2b", 0.5, 0, 0.5695], ["O", "4d", 0, 0.2441, 0.576], ["Cl", "2a", 0, 0, 0.2592]], "relaxed_in": "r²SCAN", "starting_structure": "a calculated one, made by putting other elements into a structure from the Materials Project or the Crystallography Open Database and relaxing it with the learned potential PET-OMat"}, "ground_state": {"method": "r²SCAN", "program": "our DFT code", "energy_above_hull_meV_per_atom": 30, "magnetic_order": "none"}, "notes_on_the_results": {"notes": ["The rest of the states lies in shells that aren't named, such as most elements' outer s, or in no orbital, as between the atoms. At the valence-band top it is so large that the named shells are a poor description. Most metals' empty p shells aren't projected on, so their neighbours' counts and shares take in part of that weight."]}, "run_times": {"this_property": ["Our DFT code, r²SCAN single point with density of states (12 atoms, 96 k-points, 896-point k-mesh for the density of states): 47 s on 16 vCPUs (Intel Xeon)."]}}